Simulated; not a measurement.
{"formula": "TiFeAl", "space_group": "Pnma", "property": "plasma frequency and Fermi velocity", "method": {"name": "r²SCAN", "program": "The DFT code and BoltzTraP2 26.3.1", "known_error": "In our tests on 28 metals, its plasma frequencies missed the measured ones by 13% in the median and were mostly too high, most of all in the magnets Fe and FeSn, at 1.7 and 2.6 times the measured."}, "notes": ["BoltzTraP2 interpolated the bands from 1350 irreducible k-points. The sums over the Fermi surface are at 300 K, without spin–orbit coupling. The plasma frequency is Drude's, unscreened. All electrons are taken to have one mean free path λ, which isn't calculated. Correlations that make electrons heavier are left out.", "These are the figures of the magnetic order that is given, and can change much with that order.", "The remaining notes are on the crystal's structure and ground state.", "r²SCAN puts the magnetic metals Cr, Fe and Co too low in energy beside many of their compounds, so one that has been made can seem unstable, most of all where that element is among its competing phases.", "r²SCAN can give a metal moments that are too large, or that the real one lacks, and can choose the wrong order."], "caution": "The crystal's structure or ground state is in some doubt; see the notes after the results.", "values": {"plasma_frequency_eV": 2.32, "rms_fermi_velocity_1e5_m_per_s": 2.55, "resistivity_times_mean_free_path_1e-16_ohm_m2": 26.7, "lowest_plasma_frequency_eV": 2.02, "highest_plasma_frequency_eV": 2.56, "resistivity_times_mean_free_path_along_best_axis_1e-16_ohm_m2": 22.8, "resistivity_times_mean_free_path_along_worst_axis_1e-16_ohm_m2": 33.6, "spin_polarisation_of_current_percent": 21}, "structure": {"cell": {"a": 5.37, "b": 4.176, "c": 7.575}, "sites": [["Ti", "4c", 0.0271, 0.25, 0.2223], ["Fe", "4c", 0.1828, 0.25, 0.9078], ["Al", "4c", 0.181, 0.25, 0.5734]], "relaxed_in": "r²SCAN", "starting_structure": "a calculated one from the Open Quantum Materials Database"}, "ground_state": {"method": "r²SCAN", "program": "dft", "energy_above_hull_meV_per_atom": 71, "magnetic_order": "ferrimagnetic"}, "notes_on_the_results": {"notes": ["The plasma frequency is 2.56 eV along a, 2.33 along b and 2.02 along c, with a root mean square of 2.32.", "The resistivity times λ is 22.8 × 10⁻¹⁶ Ω m² along a, 25.6 along b and 33.6 along c, with a harmonic mean of 26.7.", "The mean plasma frequency is 1.80 eV for the majority spin and 1.46 eV for the minority spin, which add in squares. In these sums the two spins have 0.14 and 0.31 states per eV and atom, with root-mean-square velocities of 3.55 and 1.94 × 10⁵ m/s. With one relaxation time, the current's spin polarisation is 21%, in favour of the majority spin.", "The remaining notes are on the crystal's structure and ground state.", "Another structure of this formula, one from the Materials Project in space group Amm2, lies 46 meV per atom below the crystal."]}, "run_times": {"this_property": ["r²SCAN single point with band energies, 9 runs (12 atoms, 560 k-points, spin-polarised): from 29 s (bands at 450 k-points) to 48 s (bands at 539 k-points) on 16 vCPUs (Intel Xeon), summing to 5.8 min.", "BoltzTraP2, band interpolation and Boltzmann transport, 4 runs (12 atoms): from 3 s (17 bands, 84 irreducible k-points) to 10 s (18 bands, 1,350 irreducible k-points) on 4 vCPUs (AMD EPYC), summing to 20 s.", "Together these used 94 vCPU-minutes."]}}